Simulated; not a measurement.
{"formula": "K2PdU3O12", "space_group": "R-3m", "property": "orbital make-up of the electronic states", "method": {"name": "r²SCAN, with Löwdin's projections of the states", "program": "our DFT code", "known_error": "In our tests on 61 crystals, our DFT code and VASP agreed within 0.05 eV on a centre and 1 point on a share nine times in ten, but another choice of orbitals often changes a share by 10 to 60% of itself, and typically moves a centre by 0.1 eV, or by 0.3 for an early metal's d and 0.7 for a metal's p."}, "notes": ["Our DFT code projects the states on free atoms' orbitals, made orthogonal by Löwdin's method, and our own script averages over energy, so counts and shares are approximate.", "A shell's centre is the mean energy of the middle 80% of its filled states, over all its element's atoms, and its marks are the means around their 10% and 90% points. Its count includes its share of the bonds, so a formally empty shell has one too.", "What a shell has below the lowest energy that is counted, as in the 2s bands of N, O and F, is left out, so its count can be short.", "Energies are from the valence-band top, and states are counted down to −12 eV, or −17 for K 3p. A shell may have gaps between its marks, so its centre is a mean and needn't be a level. Weight in a distant band can pull a mark far out, and the centre too.", "In reality the 5f states of U are much changed by spin–orbit coupling and by correlation, which are left out, so their figures are only a rough guide.", "The shares of the highest filled and the lowest empty state are means over any states that are degenerate with them. Those within 0.3 eV can differ, since a flatter band nearby can outweigh that state.", "The rest of the states lies in shells that aren't named, such as most elements' outer s, or in no orbital, as between the atoms. Most metals' empty p shells aren't projected on, so their neighbours' counts and shares take in part of that weight.", "The d shell of U is wide enough to take in part of the neighbours' states, so its weight in the filled states can be too high.", "The remaining notes are on the crystal's structure and ground state.", "Where empty 5f levels set the gap, that in r²SCAN can be far narrower than a hybrid functional's, and we haven't tested it against measurement.", "With spin–orbit coupling a gap in r²SCAN is usually too narrow, so it needn't be nearer the real one than the gap without."], "values": {"filled_shells": {"K 3p": {"electrons_per_atom": 6.0, "centre_eV": -12.74, "lower_mark_eV": -12.8, "upper_mark_eV": -12.7}, "Pd 4d": {"electrons_per_atom": 7.7, "centre_eV": -3.76, "lower_mark_eV": -5.8, "upper_mark_eV": -0.7}, "U 6d": {"electrons_per_atom": 1.7, "centre_eV": -3.4, "lower_mark_eV": -4.9, "upper_mark_eV": -1.8}, "U 5f": {"electrons_per_atom": 2.4, "centre_eV": -2.14, "lower_mark_eV": -3.6, "upper_mark_eV": -0.7}, "O 2p": {"electrons_per_atom": 4.6, "centre_eV": -2.38, "lower_mark_eV": -4.6, "upper_mark_eV": -0.6}}, "shares_within_0.3_eV_of_the_valence_band_top_percent": {"O 2p": 71, "Pd 4d": 12, "U 5f": 8, "U 6d": 1, "the rest": 8}, "shares_within_0.3_eV_of_the_conduction_band_bottom_percent": {"U 5f": 63, "Pd 4d": 17, "O 2p": 13, "U 6d": 2, "the rest": 5}, "shares_of_the_highest_filled_state_percent": {"O 2p": 69, "Pd 4d": 18, "U 5f": 6, "the rest": 8}, "shares_of_the_lowest_empty_state_percent": {"U 5f": 57, "Pd 4d": 21, "O 2p": 15, "the rest": 7}}, "structure": {"cell": {"a": 7.864, "c": 17.838}, "sites": [["K", "6c", 0, 0, 0.3457], ["Pd", "3a", 0, 0, 0], ["U", "9d", 0.5, 0, 0.5], ["O", "18h", 0.1209, 0.8791, 0.9391], ["O", "18h", 0.1243, 0.8757, 0.1981]], "relaxed_in": "r²SCAN", "starting_structure": "a calculated one from the Alexandria database"}, "ground_state": {"method": "r²SCAN", "program": "our DFT code", "energy_above_hull_meV_per_atom": 79, "magnetic_order": "none"}, "notes_on_the_results": {"notes": ["The highest energy at which K 3p holds most of the states is −12.71 eV, and the next band begins 6.40 eV above that."]}, "run_times": {"this_property": ["Our DFT code, r²SCAN single point with density of states (18 atoms, 4×4×4 k-mesh, 9×9×9 k-mesh for the density of states): 30 s on 16 vCPUs (Intel Xeon)."]}}